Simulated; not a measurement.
{"formula": "K2Mn(PO4)2", "space_group": "P-3", "property": "orbital make-up of the electronic states", "method": {"name": "r²SCAN+U (U = 1.7 eV on Mn), with Löwdin's projections of the states", "program": "our DFT code", "known_error": "In our tests on eleven compounds of Cr to Ni, VASP's U, which acts on other orbitals than our DFT code's, gave the d states 1 to 9 points more of the valence edge, in one made the lowest empty state another band's, and moved the d states' centre up by up to 0.4 eV and the anion's p down by up to 0.6 in the five where those were compared, while another choice of orbitals often changes a share by 10 to 60% of itself."}, "notes": ["Our DFT code projects the states on free atoms' orbitals, made orthogonal by Löwdin's method, and our own script averages over energy, so counts and shares are approximate.", "A shell's centre is the mean energy of the middle 80% of its filled states, over all its element's atoms, and its marks are the means around their 10% and 90% points. Its count includes its share of the bonds, so a formally empty shell has one too.", "What a shell has below the lowest energy that is counted, as in the 2s bands of N, O and F, is left out, so its count can be short.", "Energies are from the valence-band top, and states are counted down to −12 eV, or −17 for K 3p. A shell may have gaps between its marks, so its centre is a mean and needn't be a level. Weight in a distant band can pull a mark far out, and the centre too.", "The U lowers the filled states of the shell that it acts on and raises the empty ones, so these figures depend on its size.", "The shares of the highest filled and the lowest empty state are means over any states that are degenerate with them. Those within 0.3 eV can differ, since a flatter band nearby can outweigh that state.", "The rest of the states lies in shells that aren't named, such as most elements' outer s, or in no orbital, as between the atoms. Most metals' empty p shells aren't projected on, so their neighbours' counts and shares take in part of that weight.", "The remaining notes are on the crystal's structure and ground state.", "In our tests on oxides, the gap in r²SCAN with a U missed measured ones by 0.5 eV on average, and was about as often too wide as too narrow.", "r²SCAN+U can choose the wrong magnetic order, or give one to a crystal that really has none."], "caution": "The crystal's structure or ground state is in some doubt; see the notes after the results.", "structure": {"cell": {"a": 4.851, "c": 8.962}, "sites": [["K", "2d", "1/3", "2/3", 0.3551], ["Mn", "1a", 0, 0, 0], ["P", "2d", "1/3", "2/3", 0.8234], ["O", "2d", "1/3", "2/3", 0.6537], ["O", "6g", 0.0575, 0.3419, 0.8768]], "relaxed_in": "r²SCAN+U (U = 1.7 eV on Mn)", "starting_structure": "a calculated one from the Open Quantum Materials Database"}, "values": {"filled_shells": {"K 3p": {"electrons_per_atom": 6.0, "centre_eV": -11.09, "lower_mark_eV": -11.2, "upper_mark_eV": -11.0}, "Mn 3d": {"electrons_per_atom": 4.7, "centre_eV": -4.02, "lower_mark_eV": -6.5, "upper_mark_eV": -1.2}, "P 3p": {"electrons_per_atom": 1.0, "centre_eV": -4.73, "lower_mark_eV": -6.4, "upper_mark_eV": -2.1}, "O 2p": {"electrons_per_atom": 5.0, "centre_eV": -2.51, "lower_mark_eV": -6.3, "upper_mark_eV": -0.2}}, "shares_within_0.3_eV_of_the_valence_band_top_percent": {"O 2p": 95, "Mn 3d": 3, "the rest": 2}, "shares_within_0.3_eV_of_the_conduction_band_bottom_percent": {"Mn 3d": 52, "O 2p": 37, "P 3p": 1, "the rest": 9}, "shares_of_the_highest_filled_state_percent": {"O 2p": 92, "Mn 3d": 6, "the rest": 1}, "shares_of_the_lowest_empty_state_percent": {"Mn 3d": 53, "O 2p": 36, "P 3p": 2, "the rest": 10}, "other_spins_edge_below_the_valence_band_top_eV": 0.03, "other_spins_edge_above_the_conduction_band_bottom_eV": 0.82, "top_and_bottom_have_opposite_spins": false}, "ground_state": {"method": "r²SCAN+U", "program": "our DFT code", "energy_above_hull_meV_per_atom": 0, "magnetic_order": "ferromagnetic", "kind_of_order_is_decided_in_this_method": false}, "notes_on_the_results": {"notes": ["The highest energy at which K 3p holds most of the states is −10.93 eV, and the next band begins 2.45 eV above that.", "The remaining notes are on the crystal's structure and ground state.", "The magnetic order is undecided, since the lowest states are too close to rank with confidence."]}, "run_times": {"this_property": ["Our DFT code, r²SCAN+U single point with density of states (13 atoms, 108 k-points, 1,183-point k-mesh for the density of states, spin-polarised): 39 s on 16 vCPUs (Intel Xeon)."]}}